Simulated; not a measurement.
{"formula": "Ca2AgZn2P3", "space_group": "P6_3/mmc", "property": "orbital make-up of the electronic states", "method": {"name": "r²SCAN, with Löwdin's projections of the states", "program": "our DFT code", "known_error": "In our tests on 61 crystals, our DFT code and VASP agreed within 0.05 eV on a centre and 1 point on a share nine times in ten, but another choice of orbitals often changes a share by 10 to 60% of itself, and typically moves a centre by 0.1 eV, or by 0.3 for an early metal's d and 0.7 for a metal's p."}, "notes": ["Our DFT code projects the states on free atoms' orbitals, made orthogonal by Löwdin's method, and our own script averages over energy, so counts and shares are approximate.", "A shell's centre is the mean energy of the middle 80% of its filled states, over all its element's atoms, and its marks are the means around their 10% and 90% points. Its count includes its share of the bonds, so a formally empty shell has one too.", "In our tests against measurement (in arXiv:1505.05245 and arXiv:2007.11150), r²SCAN put the d states of Zn and Cd 1.6 to 3.2 eV too high.", "Energies are from the Fermi level, and states are counted down to −12 eV, or −17 for Zn 3d and P 3p. A shell may have gaps between its marks, so its centre is a mean and needn't be a level. Weight in a distant band can pull a mark far out, and the centre too.", "Densities of states are of both spins, and are converged to about 5%, except beside narrow peaks and in dips. Those at the Fermi level are averaged over about 0.1 eV, so beside a steep edge they take in its tail.", "The rest of the states lies in shells that aren't named, such as most elements' outer s, or in no orbital, as between the atoms. Most metals' empty p shells aren't projected on, so their neighbours' counts and shares take in part of that weight.", "The empty d shell of Ca is projected on for the shares, and not for the counts.", "The d shell of Ca is wide enough to take in part of the neighbours' states, so its weight at the Fermi level can be too high."], "caution": "The crystal's structure or ground state is in some doubt; see the notes after the results.", "values": {"filled_shells": {"Ag 4d": {"electrons_per_atom": 9.8, "centre_eV": -6.09, "lower_mark_eV": -6.9, "upper_mark_eV": -4.3}, "Zn 3d": {"electrons_per_atom": 10.0, "centre_eV": -8.26, "lower_mark_eV": -8.5, "upper_mark_eV": -7.9}, "P 3p": {"electrons_per_atom": 4.8, "centre_eV": -3.6, "lower_mark_eV": -6.6, "upper_mark_eV": -1.8}}, "states_at_the_fermi_level_per_eV_per_atom": 0.027, "mean_states_per_eV_per_atom_in_ranges_from_the_fermi_level": {"−1.5 to 0 eV": 0.06, "−0.3 to 0 eV": 0.029, "0 to 0.3 eV": 0.053, "0 to 1.5 eV": 0.27}, "shares_at_the_fermi_level_percent": {"P 3p": 47, "Ca 3d": 16, "Ag 4d": 12, "the rest": 25}, "states_at_the_fermi_level_per_eV_per_atom_of_its_element": {"Ca 3d": 0.017, "Ag 4d": 0.025, "Zn 3d": 0.0, "P 3p": 0.033}}, "structure": {"cell": {"a": 4.161, "c": 21.27}, "sites": [["Ca", "4e", 0, 0, 0.1566], ["Ag", "2c", "1/3", "2/3", 0.25], ["Zn", "4f", "1/3", "2/3", 0.5426], ["P", "2d", "1/3", "2/3", 0.75], ["P", "4f", "1/3", "2/3", 0.0742]], "relaxed_in": "r²SCAN", "starting_structure": "a calculated one, made by putting other elements into a structure from the Materials Project or the Crystallography Open Database and relaxing it with the learned potential PET-OMat"}, "ground_state": {"method": "r²SCAN", "program": "our DFT code", "energy_above_hull_meV_per_atom": 39, "magnetic_order": "none"}, "notes_on_the_results": {"notes": ["Within 1.5 eV of the Fermi level the density of states, per eV and atom and averaged over about 0.1 eV, is highest (0.55) at +0.85 eV. It stays above half of that from +0.63 to +1.28 eV. Within 1.5 eV of the Fermi level it is lowest (0.017) at +0.05 eV.", "The remaining notes are on the crystal's structure and ground state.", "The ground state's bands, in r²SCAN, touch or overlap only slightly, and that functional can close a real gap."]}, "run_times": {"this_property": ["Our DFT code, r²SCAN single point with density of states, 2 runs (16 atoms, 300 k-points, 1,296-point k-mesh for the density of states): 13 to 29 s each on 16 vCPUs (AMD EPYC).", "Of these, the runs added for the analysis of the shells (methods run: r²SCAN) used 3.5 vCPU-minutes.", "Of these, the runs added for the analysis of the Fermi level (methods run: r²SCAN) used 7.7 vCPU-minutes.", "A calculation may also rest on runs that weren't added for it."]}}